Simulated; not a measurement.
{"formula": "Ca2RhCu2", "space_group": "Immm", "property": "electric field gradients and quadrupole couplings", "method": {"name": "r²SCAN", "program": "dft", "known_error": "In our tests on 74 crystals, 83 quadrupole couplings of various elements lay typically 10% from the measured ones, and within 25% four times in five, though small ones can be far off."}, "notes": ["The gradients are for atoms at rest. Vzz is the tensor's principal value of largest size. A coupling is the size of eQVzz/h, for the isotope's tabulated quadrupole moment Q (Stone, IAEA, INDC(NDS)-0833, 2021)."], "caution": "Some of these results are doubtful; see the notes after them.", "structure": {"cell": {"a": 4.458, "b": 4.957, "c": 8.818}, "sites": [["Ca", "4i", 0, 0, 0.3083], ["Rh", "2b", 0, 0.5, 0.5], ["Cu", "4g", 0, 0.251, 0]], "relaxed_in": "r²SCAN", "starting_structure": "a calculated one from the Alexandria database"}, "values": {"sites": {"Ca": {"Vzz_1e21_V_per_m2": -2.17, "asymmetry": 0.19, "isotope": "43Ca", "quadrupole_coupling_size_MHz": 2.14, "highest_NQR_line_MHz": 0.458}, "Rh": {"Vzz_1e21_V_per_m2": -5.35, "asymmetry": 0.21}, "Cu": {"Vzz_1e21_V_per_m2": 5.99, "asymmetry": 0.09, "Vzz_axis": "along c", "isotope": "63Cu", "quadrupole_coupling_size_MHz": 31.9, "highest_NQR_line_MHz": 15.9}}}, "ground_state": {"method": "r²SCAN", "program": "dft", "energy_above_hull_meV_per_atom": 30, "magnetic_order": "none"}, "notes_on_the_results": {"notes": ["By Löwdin's projections, Cu's d orbitals hold 9.75 electrons, and dxy + dx²−y² − (dxz + dyz)/2 − dz² is −0.03, with z along the axis of Vzz. These counts move charge from anions to cations, so they compare only between sites with like neighbours, and to about 0.03 electron. A positive imbalance makes Vzz more positive, but uneven p orbitals, which aren't counted, often outweigh it.", "At Ca and Rh, a coarser mesh of k-points may change the gradient by up to a quarter, or by 0.04 × 10²¹ V/m² where it is small."]}, "run_times": {"this_property": ["r²SCAN single point with electric field gradients (5 atoms, 4,320 k-points): 14 s on 16 vCPUs (AMD EPYC).", "r²SCAN single point with electric field gradients (5 atoms, 2,000 k-points): 29 s on 4 vCPUs (AMD EPYC).", "r²SCAN single point (5 atoms, 972 k-points): 21 s on 4 vCPUs (AMD EPYC).", "Together these used 7.1 vCPU-minutes."]}}